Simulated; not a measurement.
{"formula": "BaTiO3", "space_group": "Pm-3m", "property": "relaxed structure and ground state", "method": {"name": "LDA", "program": "dft", "in_general": "The crystal is relaxed with density functional theory in a plane-wave PAW code, using LDA, the local density approximation, with spin. DFT starts from a learned potential's guess (PET-MAD or PET-OMat) where that lies near the starting structure, and from the starting structure too where the guess goes far. A few collinear magnetic orders are tried wherever a moment survives, and the relaxation keeps the starting symmetry unless such an order lowers it. All this is at 0 K, for perfectly ordered crystals, without zero-point energy, spin–orbit coupling, a Hubbard U or long-range dispersion forces.", "caveats": ["Its PAW files were made for PBE, and in tests two programs' LDA formation energies typically differed by 0.01 eV per atom, and by 0.02 in oxides."]}, "structure": {"cell": {"a": 3.935}, "sites": [["Ba", "1a", 0, 0, 0], ["Ti", "1b", 0.5, 0.5, 0.5], ["O", "3c", 0, 0.5, 0.5]], "relaxed_in": "LDA", "starting_structure": "a calculated one from the Materials Project", "before_relaxation": {"space_group": "Pm-3m", "cell": {"a": 3.993}, "sites": [["Ba", "1a", 0, 0, 0], ["Ti", "1b", 0.5, 0.5, 0.5], ["O", "3c", 0, 0.5, 0.5]]}}, "values": {"volume_Å3_per_atom": 12.18, "density_g_per_cm3": 6.36, "formation_energy_eV_per_atom": -3.505, "band_gap_eV": 1.83, "least_direct_gap_eV": 1.87, "magnetic_order": "none"}, "measured": ["Measured at 298 K, in space group P4mm: a = 3.990 Å and c = 4.023 Å (Aimi et al., Journal of the Ceramic Society of Japan, 2020; COD 1559964). The relaxed volume is 4.9% smaller. The relaxed crystal is more symmetric than the measured one: its cell's shape differs by strains of up to 0.6%, and its atoms are displaced by up to 0.11 Å."], "notes_on_the_results": {"notes": ["Relaxed BaTiO₃: space group Pm-3m, 5 atoms in the primitive cell, 12.18 Å³ per atom, 6.36 g/cm³", "Neighbours: Ba has 12 O at 2.78 Å [BaO₁₂ cuboctahedron]. Ti has 6 O at 1.97 Å [TiO₆ octahedron]. O has 2 Ti at 1.97 Å (180° apart) and 4 Ba at 2.78 Å. The shortest Ba–Ti distance is 3.41 Å, Ba–Ba 3.93 Å and Ti–Ti 3.93 Å.", "Formation energy: −3.505 eV per atom, from bcc Ba (space group Im-3m), ω-Ti (space group P6/mmm; LDA puts this form 24 meV per atom lower than hcp Ti) and O₂ molecules.", "Magnetism: no moments survive from a start with parallel spins.", "Band gap (LDA): 1.83 eV, indirect, from R to Γ. The least direct gap is 1.87 eV, at Γ."]}, "run_times": {"this_calculation": ["The learned potential PET-MAD, first guess at the structure, which DFT may not use (5 atoms): 10 s on 4 vCPUs (AMD EPYC).", "LDA single point, 2 runs (5 atoms): 1 s (128 k-points, spin-polarised) and 1 s (686 k-points) on 4 vCPUs (AMD EPYC).", "LDA relaxation (5 atoms, 128 k-points, 3 steps): 2 s on 4 vCPUs (AMD EPYC).", "LDA single point with band energies, 2 runs (5 atoms, 128 k-points): 1 s (bands at 44 k-points) and 1 s (bands at 4 k-points) on 4 vCPUs (AMD EPYC).", "Together these used 64 vCPU-seconds."]}}